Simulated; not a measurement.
{"formula": "Y4NS2", "space_group": "R-3m", "property": "band gap", "method": {"name": "HSE06, without phonons or spin–orbit coupling", "program": "dft", "known_error": "In our tests HSE06 left no gap in two magnets that are measured to have one of about 1 eV or more."}, "notes": ["The calculation keeps the crystal's symmetry, so it could miss a gap that needs orbitals or charges to order, or atoms to pair.", "The remaining notes are on the crystal's structure and ground state.", "r²SCAN can give a metal moments that are too large, or that the real one lacks, and can choose the wrong order."], "values": {"band_gap_eV": 0.0, "sizes_of_the_largest_moments_within_atomic_spheres_μB": {"Y": 0.19}}, "structure": {"cell": {"a": 3.682, "c": 37.686}, "sites": [["Y", "6c", 0, 0, 0.1287], ["Y", "6c", 0, 0, 0.2988], ["N", "3a", 0, 0, 0], ["S", "6c", 0, 0, 0.4148]], "relaxed_in": "r²SCAN", "starting_structure": "a calculated one from the Alexandria database"}, "ground_state": {"method": "r²SCAN", "program": "dft", "energy_above_hull_meV_per_atom": 19, "band_gap_eV": 0.0, "magnetic_order": "antiferromagnetic"}, "run_times": {"this_property": ["HSE06 single point with band energies (14 atoms, 64 k-points, bands at 6 k-points, spin-polarised): 96 s on 16 vCPUs (AMD EPYC)."]}}